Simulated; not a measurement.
{"formula": "Sc2MgAg", "space_group": "P4/mmm", "property": "plasma frequency and Fermi velocity", "method": {"name": "r²SCAN", "program": "The DFT code and BoltzTraP2 26.3.1", "known_error": "In our tests on 28 metals, its plasma frequencies missed the measured ones by 13% in the median and were mostly too high, most of all in the magnets Fe and FeSn, at 1.7 and 2.6 times the measured."}, "notes": ["BoltzTraP2 interpolated the bands from 231 irreducible k-points. The sums over the Fermi surface are at 300 K, without spin–orbit coupling. The plasma frequency is Drude's, unscreened. All electrons are taken to have one mean free path λ, which isn't calculated. Correlations that make electrons heavier are left out."], "caution": "The crystal's structure or ground state is in some doubt; see the notes after the results.", "values": {"plasma_frequency_eV": 2.88, "rms_fermi_velocity_1e5_m_per_s": 4.18, "resistivity_times_mean_free_path_1e-16_ohm_m2": 26.2, "lowest_plasma_frequency_eV": 2.11, "highest_plasma_frequency_eV": 3.99, "resistivity_times_mean_free_path_along_best_axis_1e-16_ohm_m2": 14.3, "resistivity_times_mean_free_path_along_worst_axis_1e-16_ohm_m2": 44.7}, "structure": {"cell": {"a": 4.883, "c": 3.546}, "sites": [["Sc", "2e", 0, 0.5, 0.5], ["Mg", "1a", 0, 0, 0], ["Ag", "1c", 0.5, 0.5, 0]], "relaxed_in": "r²SCAN", "starting_structure": "a calculated one from the Alexandria database"}, "ground_state": {"method": "r²SCAN", "program": "dft", "energy_above_hull_meV_per_atom": 19, "magnetic_order": "none"}, "notes_on_the_results": {"notes": ["The plasma frequency is 2.11 eV in the ab plane and 3.99 along c, with a root mean square of 2.88. On their own k-mesh, these sums have 0.38 states per eV and atom at the Fermi level.", "The resistivity times λ is 44.7 × 10⁻¹⁶ Ω m² in the ab plane and 14.3 along c, with a harmonic mean of 26.2.", "The remaining notes are on the crystal's structure and ground state.", "Another structure of this formula, one from Alexandria in space group P4/mmm too but with its atoms arranged differently, lies 8 meV per atom below the crystal."]}, "run_times": {"this_property": ["r²SCAN single point with band energies, 3 runs (4 atoms, 504 k-points): from 8 s (bands at 231 k-points) to 11 s (bands at 320 k-points) on 4 vCPUs (AMD EPYC), summing to 30 s.", "BoltzTraP2, band interpolation and Boltzmann transport, 2 runs (4 atoms, 6 bands): 4 s (100 irreducible k-points) and 5 s (231 irreducible k-points) on 4 vCPUs (AMD EPYC).", "Together these used 2.6 vCPU-minutes."]}}